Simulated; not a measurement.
{"formula": "LaCuTa2O7Br", "space_group": "P4/mmm", "property": "effective masses", "method": {"name": "r²SCAN without spin–orbit coupling or phonons, as the bare bands' conductivity masses, averaged over each edge's carriers at 300 K", "program": "The DFT code and BoltzTraP2 26.3.1", "known_error": "We have no test on magnets, whose masses depend strongly on the functional."}, "notes": ["A carrier's mass is the harmonic mean over directions.", "The distance to the next band is the least at one k-point, among the states within 0.1 eV of the edge.", "The masses are averaged over magnetic domains.", "The moments are held in their order, which a real crystal may have lost at 300 K. Another order, even of nearly the same energy, can halve or double a heavy mass.", "Values are capped at 50 mₑ. A heavier mass is only rough, and the interpolation's noise can make it far too light.", "The remaining notes are on the crystal's structure and ground state.", "r²SCAN can choose the wrong magnetic order, or give one to a crystal that really has none."], "caution": "Some of these results are doubtful; see the notes after them.", "structure": {"cell": {"a": 3.894, "c": 11.702}, "sites": [["La", "1a", 0, 0, 0], ["Cu", "1d", 0.5, 0.5, 0.5], ["Ta", "2h", 0.5, 0.5, 0.1912], ["O", "1c", 0.5, 0.5, 0], ["O", "2h", 0.5, 0.5, 0.3435], ["O", "4i", 0, 0.5, 0.1552], ["Br", "1b", 0, 0, 0.5]], "relaxed_in": "r²SCAN", "starting_structure": "a calculated one from the Materials Project"}, "values": {"electron_mass_mₑ": 1.6, "electron_masses_by_direction_mₑ": {"in the ab plane": 1.2, "along c": 4.7}, "electron_density_of_states_mass_mₑ": 2.4, "effective_density_of_conduction_states_at_300_K_per_cm3": 9.1e+19, "distance_to_the_next_conduction_band_of_its_spin_eV": 2.62, "hole_mass_mₑ": 0.81, "hole_masses_by_direction_mₑ": {"in the ab plane": 0.54, "along c": "over 50"}, "hole_density_of_states_mass_mₑ": 2.4, "effective_density_of_valence_states_at_300_K_per_cm3": 9.5e+19, "distance_to_the_next_valence_band_of_its_spin_eV": 0.88}, "ground_state": {"method": "r²SCAN", "program": "dft", "energy_above_hull_meV_per_atom": 44, "magnetic_order": "antiferromagnetic"}, "notes_on_the_results": {"notes": ["Holes: 0.54 mₑ in the ab plane and over 100000 along c, with a harmonic mean of 0.81. Their density-of-states mass, with all bands and valleys, is 2.43 mₑ. At the edge's own wavevector, the next band of its spin lies 0.97 eV lower. Among the states within 0.1 eV of the edge, that vertical distance falls to about 0.88 eV.", "HSE06 puts a band edge in another valley, so the masses may differ from these.", "The gap of these bands, 0.39 eV, is well under HSE06's, 2.13, but HSE06 can overstate the gaps of such compounds, so either may be the nearer.", "The magnetic cell is twice as large as the crystal's primitive cell. That folds the bands, so the next band can be the same one, brought from another wavevector.", "The remaining notes are on the crystal's structure and ground state.", "Without a U, the gap in r²SCAN of a compound with moments on an open d shell can be several times too narrow."]}, "run_times": {"this_property": ["r²SCAN single point with band energies, 6 runs (24 atoms, 400 k-points, spin-polarised): from 43 s (bands at 2 k-points) to 99 s (bands at 241 k-points) on 16 vCPUs, summing to 8.1 min.", "BoltzTraP2, band interpolation and Boltzmann transport (24 atoms, 4 bands, 454 irreducible k-points): 3 s on 4 vCPUs (AMD EPYC).", "Together these used 2.1 vCPU-hours."]}}